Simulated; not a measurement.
{"formula": "Li2TeO3", "space_group": "C2/c", "property": "phonon spectrum", "method": {"name": "harmonic phonons by finite displacements in r²SCAN+rVV10", "program": "The DFT code for the forces and phonopy 4.13 for the interpolation, with our own scripts for the force constants and sums", "known_error": "In our tests of r²SCAN on insulators without moments, the highest optical frequency at Γ, without any longitudinal shift, was typically 1.3% from the measured one (91 crystals) and the entropy at 298 K 1.2% (62), with nine in ten within about 6 and 4%, but one soft polar mode was 30% too low."}, "notes": ["The force constants are from frozen waves at 6 distinct wavevectors, on a superlattice that is at least 9 Å across.", "The LO–TO splitting is from Born charges and ε∞ found by perturbation theory with r²SCAN.", "The optical frequencies at Γ are without the shift of the longitudinal modes.", "The sums over the modes are given whether or not the crystal survives to each temperature, and leave out anharmonicity and thermal expansion.", "An instability between the calculated wavevectors could be missed, as could a weak one to a uniform strain.", "The Debye temperature is that of a Debye spectrum with the same mean frequency, and can lie far from the usual one, which rests on the sound waves.", "The dispersion's lines are in the reciprocal axes of the conventional cell, and run from Γ up to the wave that doubles the primitive cell. A point with * is interpolated, which is least sure for the lowest branches, and can make a real mode imaginary. At ζ = 0 the longitudinal modes have their shift for that direction. On a superlattice under 10 Å across, a low mode with * can be off by half or more, as one was in our test of HfVGe.", "Wavevectors q are in the reciprocal axes of the conventional cell. After ≡ comes the shortest equivalent one.", "The values leave out spin–orbit coupling.", "The remaining notes are on the crystal's structure and ground state.", "The gap in r²SCAN+rVV10 is typically 20 to 30% too narrow, by our tests."], "caution": "Some of these results are doubtful; see the notes after them.", "values": {"has_imaginary_modes": false, "highest_frequency_cm-1": 818, "optical_frequencies_at_gamma_cm-1": [45, 46, 48, 76, 81, 90, 92, 126, 127, 144, 147, 175, 180, 184, 193, 212, 212, 285, 288, 302, 307, 309, 310, 313, 314, 320, 321, 354, 354, 360, 360, 365, 367, 371, 371, 374, 377, 405, 407, 416, 416, 423, 424, 428, 460, 461, 464, 466, 466, 510, 518, 519, 533, 533, 554, 562, 563, 700, 706, 707, 707, 716, 717, 722, 723, 760, 796, 801, 802], "highest_longitudinal_frequency_at_gamma_cm-1": 818, "frequencies_at_zone_boundary_cm-1": {"q = (0, 0, 1/2)": [29, 29, 30, 30, 33, 33, 84, 84, 88, 88, 127, 127, 146, 146, 178, 178, 187, 187, 216, 216, 287, 287, 308, 308, 311, 311, 313, 313, 321, 321, 354, 354, 360, 360, 366, 366, 371, 371, 375, 375, 406, 406, 417, 417, 424, 424, 460, 460, 465, 465, 467, 467, 518, 518, 533, 533, 556, 556, 563, 563, 706, 706, 707, 707, 717, 717, 722, 722, 798, 798, 805, 805], "q = (1, 0, 0) ≡ (0, 1, 0)": [48, 64, 75, 88, 90, 96, 96, 99, 110, 119, 126, 129, 162, 164, 171, 175, 212, 214, 231, 233, 236, 243, 247, 253, 285, 288, 291, 293, 315, 316, 333, 337, 337, 342, 372, 375, 377, 387, 394, 397, 402, 405, 416, 417, 422, 424, 428, 431, 448, 448, 498, 498, 507, 508, 549, 553, 562, 562, 572, 575, 703, 707, 709, 712, 717, 718, 775, 783, 784, 792, 802, 804], "q = (1, 0, 1/2) ≡ (0, 1, 1/2)": [57, 57, 81, 81, 90, 90, 99, 99, 117, 117, 126, 126, 163, 163, 173, 173, 213, 213, 232, 232, 240, 240, 250, 250, 287, 287, 291, 291, 316, 316, 335, 335, 339, 339, 374, 374, 382, 382, 393, 393, 406, 406, 417, 417, 423, 423, 429, 429, 448, 448, 498, 498, 508, 508, 551, 551, 562, 562, 573, 573, 704, 704, 711, 711, 718, 718, 779, 779, 787, 787, 804, 804], "q = (1/2, 1/2, 0)": [62, 79, 86, 88, 90, 93, 96, 102, 106, 107, 114, 119, 143, 148, 154, 158, 179, 181, 190, 195, 201, 205, 218, 223, 291, 292, 295, 297, 308, 311, 322, 327, 361, 361, 374, 378, 382, 383, 387, 390, 401, 406, 410, 413, 452, 452, 479, 480, 482, 482, 497, 502, 519, 522, 522, 523, 562, 562, 569, 573, 712, 712, 719, 722, 752, 755, 761, 769, 775, 785, 789, 796], "q = (1/2, 1/2, 1/2)": [70, 72, 83, 85, 90, 96, 100, 102, 105, 107, 115, 117, 145, 146, 151, 160, 180, 180, 192, 193, 202, 205, 220, 222, 291, 292, 296, 296, 307, 312, 323, 328, 360, 362, 374, 379, 382, 383, 389, 389, 402, 406, 409, 413, 452, 453, 479, 480, 482, 483, 499, 500, 520, 522, 522, 523, 562, 563, 570, 571, 710, 714, 718, 724, 752, 756, 760, 764, 781, 785, 787, 796]}, "dispersion_cm-1": {"(ζ, 0, 0)": {"ζ = 0": [0, 0, 0, 45, 46, 48, 76, 81, 90, 93, 126, 127, 144, 147, 175, 180, 184, 193, 212, 221, 285, 288, 302, 307, 309, 310, 313, 314, 320, 322, 354, 354, 360, 360, 365, 367, 371, 371, 374, 377, 405, 407, 416, 423, 423, 426, 460, 461, 464, 466, 467, 492, 510, 518, 519, 533, 533, 554, 562, 563, 706, 707, 707, 716, 717, 721, 723, 756, 796, 796, 801, 802], "ζ = 1/2*": [63, 79, 79, 83, 96, 96, 97, 107, 109, 111, 113, 116, 142, 145, 149, 154, 163, 164, 194, 196, 200, 203, 221, 221, 282, 283, 306, 307, 340, 341, 343, 353, 356, 358, 360, 361, 370, 372, 384, 385, 391, 394, 409, 416, 448, 450, 477, 477, 495, 496, 502, 504, 507, 507, 530, 530, 561, 563, 569, 574, 710, 716, 719, 721, 751, 758, 760, 762, 776, 787, 791, 793], "ζ = 1": [48, 64, 75, 88, 90, 96, 96, 99, 110, 119, 126, 129, 162, 164, 171, 175, 212, 214, 231, 233, 236, 243, 247, 253, 285, 288, 291, 293, 315, 316, 333, 337, 337, 342, 372, 375, 377, 387, 394, 397, 402, 405, 416, 417, 422, 424, 428, 431, 448, 448, 498, 498, 507, 508, 549, 553, 562, 562, 572, 575, 703, 707, 709, 712, 717, 718, 775, 783, 784, 792, 802, 804]}, "(0, ζ, 0)": {"ζ = 0": [0, 0, 0, 45, 46, 48, 76, 81, 90, 93, 126, 127, 144, 147, 175, 184, 184, 196, 212, 212, 285, 288, 302, 307, 309, 310, 313, 314, 320, 321, 354, 354, 360, 360, 367, 368, 371, 371, 374, 377, 405, 407, 416, 416, 423, 424, 428, 460, 461, 464, 466, 485, 510, 518, 533, 533, 550, 554, 562, 563, 700, 707, 707, 707, 717, 722, 723, 760, 796, 801, 802, 818], "ζ = 1/2*": [36, 38, 51, 71, 82, 86, 90, 102, 103, 106, 123, 127, 161, 164, 170, 175, 207, 207, 215, 220, 246, 248, 277, 278, 280, 280, 317, 318, 320, 322, 329, 333, 356, 358, 369, 371, 375, 380, 386, 388, 392, 406, 417, 419, 423, 426, 429, 453, 455, 459, 501, 502, 503, 507, 543, 549, 551, 559, 561, 565, 703, 703, 707, 708, 718, 724, 753, 773, 789, 794, 801, 813], "ζ = 1": [48, 64, 75, 88, 90, 96, 96, 99, 110, 119, 126, 129, 162, 164, 171, 175, 212, 214, 231, 233, 236, 243, 247, 253, 285, 288, 291, 293, 315, 316, 333, 337, 337, 342, 372, 375, 377, 387, 394, 397, 402, 405, 416, 417, 422, 424, 428, 431, 448, 448, 498, 498, 507, 508, 549, 553, 562, 562, 572, 575, 703, 707, 709, 712, 717, 718, 775, 783, 784, 792, 802, 804]}, "(0, 0, ζ)": {"ζ = 0": [0, 0, 0, 45, 46, 48, 76, 81, 90, 93, 126, 127, 144, 147, 175, 180, 184, 193, 212, 219, 286, 288, 307, 309, 310, 312, 313, 314, 320, 322, 354, 354, 360, 360, 365, 367, 371, 371, 374, 377, 405, 407, 416, 417, 423, 424, 460, 461, 464, 466, 467, 467, 518, 519, 532, 533, 554, 558, 562, 563, 706, 706, 707, 707, 716, 717, 722, 723, 796, 801, 802, 807], "ζ = 1/4*": [15, 16, 18, 40, 42, 44, 79, 84, 88, 91, 126, 127, 145, 147, 176, 180, 185, 191, 213, 218, 287, 287, 307, 309, 310, 312, 313, 314, 320, 322, 354, 354, 360, 360, 365, 367, 371, 371, 375, 376, 405, 407, 416, 417, 423, 424, 460, 461, 464, 466, 467, 467, 518, 519, 532, 533, 555, 557, 562, 563, 706, 706, 707, 707, 716, 717, 722, 723, 797, 800, 804, 806], "ζ = 1/2": [29, 29, 30, 30, 33, 33, 84, 84, 88, 88, 127, 127, 146, 146, 178, 178, 187, 187, 216, 216, 287, 287, 308, 308, 311, 311, 313, 313, 321, 321, 354, 354, 360, 360, 366, 366, 371, 371, 375, 375, 406, 406, 417, 417, 424, 424, 460, 460, 465, 465, 467, 467, 518, 518, 533, 533, 556, 556, 563, 563, 706, 706, 707, 707, 717, 717, 722, 722, 798, 798, 805, 805]}}, "density_of_states": {"bin_width_cm-1": 50, "percent_of_modes": [2, 9, 8, 7, 6, 4, 8, 13, 7, 7, 7, 5, 0, 0, 8, 7, 1]}, "mean_frequency_cm-1": 384, "mean_frequency_by_element_cm-1": {"Li": 431, "Te": 181, "O": 421}, "debye_temperature_of_the_mean_frequency_K": 737, "widest_gap_cm-1": 125, "branch_groups": [{"branches": 12, "range_cm-1": [0, 130], "kinetic_energy_percent": {"Te": 74, "O": 22}}, {"branches": 48, "range_cm-1": [139, 575], "kinetic_energy_percent": {"Li": 48, "O": 47}}, {"branches": 12, "range_cm-1": [700, 818], "kinetic_energy_percent": {"O": 89}}], "zero_point_energy_meV_per_atom": 71.4, "vibrational_free_energy_meV_per_atom": {"50 K": 71, "100 K": 69, "200 K": 60, "298 K": 44, "600 K": -39, "1000 K": -205}, "vibrational_entropy_J_per_K_mol_atoms": {"50 K": 1.6, "100 K": 5.0, "200 K": 12.4, "298 K": 18.9, "600 K": 33.5, "1000 K": 45.6}, "isochoric_heat_capacity_J_per_K_mol_atoms": {"50 K": 3.1, "100 K": 7.2, "200 K": 14.3, "298 K": 18.4, "600 K": 22.8, "1000 K": 24.1}, "isochoric_specific_heat_at_298_K_J_per_g_K": 0.582, "mean_on_site_force_constant_N_per_m": {"Li": 81, "Te": 547, "O": 220}, "rms_displacement_along_one_axis_at_298_K_Å": {"Li": 0.121, "Te": 0.092, "O": 0.112}, "rms_displacement_along_one_axis_at_0_K_Å": {"Li": 0.081, "Te": 0.037, "O": 0.063}, "rms_displacement_by_axis_at_298_K_Å": {"Li": {"a": 0.121, "b": 0.105, "c": 0.134}, "Te": {"a": 0.094, "b": 0.087, "c": 0.095}, "O": {"a": 0.107, "b": 0.095, "c": 0.129}}}, "structure": {"cell": {"a": 4.993, "b": 9.501, "c": 13.363, "beta": 95.75}, "sites": [["Li", "8f", 0.2081, 0.2536, 0.3196], ["Li", "8f", 0.2087, 0.0616, 0.8168], ["Te", "8f", 0.2428, 0.4032, 0.9137], ["O", "8f", 0.1321, 0.4054, 0.6076], ["O", "8f", 0.1789, 0.053, 0.6687], ["O", "8f", 0.1824, 0.2449, 0.1712]], "relaxed_in": "r²SCAN+rVV10", "starting_structure": "a calculated one from the Materials Project"}, "ground_state": {"method": "r²SCAN+rVV10", "program": "dft", "energy_above_hull_meV_per_atom": 0, "magnetic_order": "none"}, "notes_on_the_results": {"notes": ["The zone's boundary is listed only where a wave doubles the cell. The softest mode there has 67% of its kinetic energy on Te and 26% on O, and moves the atoms mostly along a.", "The displacements are rough, since they rest on long waves that slide layers, chains or molecules past one another."]}, "run_times": {"this_property": ["r²SCAN+rVV10 single point, 167 runs: from 8 s (24 atoms, 64 k-points) to 27 s (48 atoms, 32 k-points) on 16 vCPUs (AMD EPYC), summing to 53 min.", "r²SCAN DFPT permittivity and Born charges with their ground state (24 atoms, 30 k-points, further k-points of its own for the field's response): 15 s on 16 vCPUs (AMD EPYC).", "phonopy, phonon spectrum and thermal properties from given force constants (24 atoms): 11 s on 4 vCPUs (AMD EPYC).", "phonopy, phonon density of states from given force constants (24 atoms): 6 s on 4 vCPUs (AMD EPYC).", "phonopy, phonon dispersion from given force constants (24 atoms): 3 s on 4 vCPUs (AMD EPYC).", "Together these used 14 vCPU-hours."]}}